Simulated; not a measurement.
{"formula": "BaIn2ZrF8", "space_group": "P2/m", "property": "electronic permittivity and Born charges", "method": {"name": "HSE06 perturbation theory, with the ions held, on the structure from r²SCAN", "program": "dft", "known_error": "In our tests of HSE06 on 19 crystals without moments, the electronic permittivity was typically 2% from the measured one, and at worst 35% too low."}, "notes": ["The indices and the reflectance, at normal incidence, hold well below the gap and above the vibrations, and the polarisability is by Clausius and Mossotti's relation. A single permittivity is a mean over directions, and the single index and the reflectance follow from the mean electronic permittivity. The principal indices are listed lowest first, and the birefringence is their spread.", "Tensors have x along a and y in the plane of a and b, and a Born tensor is that of the atom at its site's listed position, with a row for each direction of the field. An element's sites are numbered in the structure's order.", "The remaining notes are on the crystal's structure and ground state.", "The gap of a halide in r²SCAN is typically 25 to 35% too narrow, by our tests."], "caution": "Some of these results are doubtful; see the notes after them.", "structure": {"cell": {"a": 4.401, "b": 7.918, "c": 6.483, "beta": 93.52}, "sites": [["Ba", "1a", 0, 0, 0], ["In", "2l", 0.5, 0.2493, 0.5], ["Zr", "1b", 0, 0.5, 0], ["F", "2m", 0.4981, 0, 0.2471], ["F", "2n", 0.389, 0.5, 0.1775], ["F", "4o", 0.101, 0.3014, 0.8141]], "relaxed_in": "r²SCAN", "starting_structure": "a calculated one from the Alexandria database"}, "values": {"electronic_permittivity": 2.83, "refractive_index": 1.68, "principal_refractive_indices": [1.639, 1.686, 1.719], "birefringence": 0.08, "reflectance_below_the_gap": 0.065, "electronic_polarisability_Å3_per_formula_unit": 20.4, "electronic_permittivity_tensor": [[2.81, 0, 0.07], [0, 2.96, 0], [0.07, 0, 2.72]], "born_charges_e": [{"site": "Ba", "mean": 2.72, "tensor": [[2.73, 0, 0.13], [0, 2.85, 0], [0.11, 0, 2.59]]}, {"site": "In", "mean": 1.74, "tensor": [[0.99, 0, -0.28], [0, 2.04, 0], [-0.32, 0, 2.2]]}, {"site": "Zr", "mean": 5.05, "tensor": [[4.86, 0, 0.41], [0, 5.04, 0], [0.66, 0, 5.24]]}, {"site": "F1", "mean": -1.47, "tensor": [[-0.97, 0, -0.06], [0, -1.84, 0], [0, 0, -1.59]]}, {"site": "F2", "mean": -1.4, "tensor": [[-1.6, 0, -0.66], [0, -1.0, 0], [-0.68, 0, -1.6]]}, {"site": "F3", "mean": -1.38, "tensor": [[-1.11, 0.17, 0.36], [0.18, -1.57, -0.44], [0.31, -0.54, -1.46]]}]}, "ground_state": {"method": "r²SCAN", "program": "dft", "energy_above_hull_meV_per_atom": 141, "magnetic_order": "none"}, "notes_on_the_results": {"notes": ["The structure's stability wasn't tested in HSE06. In r²SCAN a vibration at Γ is imaginary, at 110i cm⁻¹."]}, "run_times": {"this_property": ["HSE06 single point (12 atoms, 24 k-points): 19 s on 16 vCPUs (Intel Xeon).", "HSE06 DFPT permittivity and Born charges with their ground state (12 atoms, 24 k-points, further k-points of its own for the field's response): 2.1 min on 16 vCPUs (Intel Xeon).", "Together these used 39 vCPU-minutes."]}}